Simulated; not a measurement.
{"formula": "CeSi", "space_group": "Pnma", "property": "relaxed structure and ground state", "method": {"name": "optB86b-vdW", "program": "VASP 6.6.1", "in_general": "The crystal is relaxed with density functional theory in VASP, a plane-wave PAW code, using optB86b-vdW, a nonlocal van der Waals functional, with spin. DFT starts from a learned potential's guess (PET-MAD or PET-OMat) where that lies near the starting structure, and from the starting structure too where the guess goes far. A few collinear magnetic orders are tried wherever a moment survives, and the relaxation keeps the starting symmetry unless such an order lowers it. All this is at 0 K, for perfectly ordered crystals, without zero-point energy, spin–orbit coupling or a Hubbard U. VASP gives the energies, forces and stresses, and our own optimiser moves the atoms and the cell, with the stress corrected for the finite cutoff.", "caveats": ["A partly filled f shell can have several states, which VASP didn't search, so this one may not be the lowest. We haven't tested this functional against measurements on such crystals."]}, "notes": ["Ce's 4f electrons are in the valence. Functionals often place such levels poorly, and we haven't tested optB86b-vdW on them.", "A partly filled f shell can have several states, which VASP didn't search, so this one may not be the lowest. We haven't tested this functional against measurements on such crystals."], "caution": "Some of these results are doubtful; see the notes after them.", "structure": {"cell": {"a": 8.171, "b": 3.867, "c": 5.824}, "sites": [["Ce", "4c", 0.1805, 0.25, 0.1141], ["Si", "4c", 0.0348, 0.25, 0.6231]], "relaxed_in": "optB86b-vdW", "starting_structure": "a measured one from the Crystallography Open Database", "before_relaxation": {"space_group": "Pnma", "cell": {"a": 8.3, "b": 3.955, "c": 5.952}, "sites": [["Ce", "4c", 0.1794, 0.25, 0.113], ["Si", "4c", 0.0336, 0.25, 0.6205]]}}, "values": {"volume_Å3_per_atom": 23.0, "density_g_per_cm3": 6.07, "formation_energy_eV_per_atom": -0.625, "band_gap_eV": 0.0, "magnetic_order": "ferromagnetic", "net_spin_moment_μB_per_formula_unit": 0.8, "largest_atomic_spin_moment_μB": 0.65}, "measured": ["Measured at an unlisted temperature: a = 8.300 Å, b = 3.955 Å and c = 5.952 Å (Schobinger-Papamantellos and Buschow, Journal of Magnetism and Magnetic Materials 130, 242, 1994; COD 1528027). The relaxed volume is 5.8% smaller. In the measured cell, the relaxed fractional coordinates put every atom within 0.02 Å of its measured place."], "notes_on_the_results": {"notes": ["Relaxed CeSi: space group Pnma, 8 atoms in the primitive cell, 23.00 Å³ per atom, 6.07 g/cm³", "Neighbours: Ce has 7 Si at 3.02 to 3.21 Å and 8 Ce (4 at 3.68, 2 at 3.77 and 2 at 3.87 Å). Si has 2 Si at 2.47 Å (103° apart) and 7 Ce at 3.02 to 3.21 Å.", "Formation energy: −0.625 eV per atom, from fcc Ce (space group Fm-3m) and Si (space group Fd-3m).", "Magnetism: undecided, since the lowest states are too close to rank with confidence. One has opposed spins and no net moment, and the results here are for another, which is ferromagnetic, with a net moment of 0.80 μB per formula unit (μ₀M = 0.202 T). The moments within atomic spheres, whose radii are about 0.4 of each atom's shortest bond and so grow with it, are Ce 0.65 μB.", "This is the lowest state found from 14 collinear starts. On the structure relaxed from parallel spins, rougher runs with fewer k-points give the states these energies in meV per Ce, by the share of Ce–Ce pairs that are opposed: parallel, 0; half at 3.68 Å, none at 3.77 Å and none at 3.87 Å, +4.5; parallel with other moments on Ce, +7.5; half at 3.68 Å, half at 3.77 Å and all at 3.87 Å (0.5 μB on Ce), +8.4; all at 3.68 Å, none at 3.77 Å and none at 3.87 Å (0.5 μB on Ce), +10.1. With the full k-points, and relaxed only where that promised a gain, the best other state lies 4.9 meV per Ce higher. The list leaves out further states, from +9.0 up.", "Band gap (optB86b-vdW): none, so it is a metal. The density of states at the Fermi level, averaged over about 0.1 eV, is 3.00 per eV per atom. Its spin polarisation is 60%, in favour of the majority spin."]}, "run_times": {"this_calculation": ["VASP, optB86b-vdW single point, 12 runs (8 atoms): from 45 s (120 k-points, light settings) to 5.1 min (120 k-points, spin-polarised, light settings) on 16 vCPUs, summing to 24 min.", "VASP, optB86b-vdW single point, 9 runs (16 atoms, spin-polarised): from 3.3 min (64 k-points, light settings) to 8.7 min (128 k-points) on 32 vCPUs, summing to 42 min.", "The learned potential PET-OMat, finite-difference Hessian to precondition DFT's relaxation (8 atoms): 9 s on 4 vCPUs (Intel Xeon).", "VASP, optB86b-vdW relaxation (8 atoms, 108 k-points, spin-polarised, 4 steps): 6.0 min on 16 vCPUs (Intel Xeon).", "VASP, optB86b-vdW single point with band energies (8 atoms, 256 k-points, bands at 137 k-points, spin-polarised): 5.7 min on 16 vCPUs (AMD EPYC).", "Together these used 32 vCPU-hours."]}}